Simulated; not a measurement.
{"formula": "MgCd4S5", "space_group": "R3m", "property": "point defect", "of": {"defect": "Mn on Mg's site"}, "method": {"name": "r²SCAN+rVV10 supercell at one k-point, searched from several starting structures in PBEsol, corrected for its size, and set against HSE06's band edges", "program": "VASP 6.6.1, with our DFT code for the band edges and the permittivity, and pydefect 0.10.1 for the correction", "known_error": "Twenty-nine levels of Ti to Cu, nearly all in tetrahedral semiconductors, were 0.2 eV from measured ones on average, but both in gaps of over 3.5 eV were 0.8 too high; formation energies were 0.5 eV off for Schottky and Frenkel pairs, nearly all in halides, and a like calculation of neutral oxygen vacancies was 0.8 eV off."}, "notes": ["Charges from +3 to −1 were calculated, in a supercell of 70 atoms whose images lie 10.9 Å apart. There, at one mean-value k-point, away from Γ, VASP relaxed 25 defect structures with PBEsol, and then, with r²SCAN+rVV10, the best at each charge that the defect held. A relaxation stops, often at its first step in the second functional, once it is predicted to gain under 4 meV more in the first or 8 meV in the second, and that gain is counted. One that runs out of steps may have up to 50 meV left. The size correction (after Kumagai and Oba) uses a static permittivity of 8.2 to 8.3 by axis.", "Where Mn has a partly filled d or f shell, its levels are less sure, since r²SCAN misplaces such a shell.", "Only the nearest neighbours are listed, so longer bonds may be left out.", "The remaining notes are on the crystal's structure and ground state.", "The gap in r²SCAN+rVV10 is typically 20 to 30% too narrow, by our tests."], "caution": "Some of these results are doubtful; see the notes after them.", "values": {"host_band_gap_eV": 2.39, "stable_charges": [0], "transition_levels": [], "formation_energy_with_fermi_level_at_valence_band_top_eV": {"0": 0.01}, "formation_energy_with_fermi_level_in_mid_gap_eV": 0.01, "growth_for_these_energies": {"favours_the_defect": "most", "chemical_potentials_from_elements_at_0_K_eV": {"Mn": -0.64, "Mg": -1.83}, "in_equilibrium_with": ["the phases into which the crystal would decompose, in its place", "solid CdS from the Materials Project", "solid MnS from the Materials Project"]}, "unpaired_electrons": {"0": 5}}, "structure": {"cell": {"a": 4.108, "c": 50.325}, "sites": [["Mg", "3a", 0, 0, 0], ["Cd", "3a", 0, 0, 0.2], ["Cd", "3a", 0, 0, 0.398], ["Cd", "3a", 0, 0, 0.6008], ["Cd", "3a", 0, 0, 0.7991], ["S", "3a", 0, 0, 0.1497], ["S", "3a", 0, 0, 0.3476], ["S", "3a", 0, 0, 0.5506], ["S", "3a", 0, 0, 0.7488], ["S", "3a", 0, 0, 0.9515]], "relaxed_in": "r²SCAN+rVV10", "starting_structure": "a calculated one from the Alexandria database"}, "ground_state": {"method": "r²SCAN+rVV10", "program": "our DFT code", "energy_above_hull_meV_per_atom": 16, "magnetic_order": "none"}, "notes_on_the_results": {"notes": ["Aligned by the mean electrostatic potential, HSE06's valence-band top lies 0.38 eV below r²SCAN+rVV10's, and its conduction-band bottom 0.24 eV above r²SCAN+rVV10's, whose gap is 1.77 eV with the supercell's settings. Unless it is said below, a deep level stays put while those edges move, so its depth changes by that edge's shift.", "The defect is neutral at every Fermi level, with no level in the gap. No positive state was found to be stable in the gap (though the crossing (+1/0) lies only 0.18 eV inside the valence band).", "At a charge of 0, with five unpaired electrons and 97% of the atoms' spin on one Mn, it has 4 S at 2.41 to 2.46 Å, where Mg had 4 S at 2.44 to 2.48 Å.", "These energies put the crystal 16 meV per atom above its competing phases of other formulas, which is within the functional's error, so it is taken as level with them, which narrows the chemical potentials' range or fixes them.", "These numbers aren't settled, and are only for information. With the Fermi level at the valence-band top, the formation energy came out at 0.19 eV at a charge of +1.", "With the Fermi level at the valence-band top, the formation energy is 1.38 eV at a charge of +2. By these runs that charge is never stable, and in a larger cell the defect may not keep it.", "Elemental Mn is taken as antiferromagnetic, body-centred cubic δ-Mn. That came out below α-Mn, the real form at room temperature, in the collinear magnetic orders that we calculated."]}, "run_times": {"this_property": ["Our DFT code, r²SCAN single point, 2 runs (10 atoms): 7 s (49 k-points) and 14 s (196 k-points) on 4 vCPUs (AMD EPYC).", "Our DFT code, r²SCAN single point with band energies, 3 runs (10 atoms): from 8 s (49 k-points, bands at 3 k-points) to 14 s (49 k-points, bands at 28 k-points) on 4 vCPUs (AMD EPYC), summing to 35 s.", "Our DFT code, HSE06 single point (10 atoms, 49 k-points): 30 s on 16 vCPUs (AMD EPYC).", "Our DFT code, r²SCAN DFPT Γ-point phonons, permittivity and Born charges with their ground state (10 atoms, 100 k-points, further k-points of its own for the field's response): 67 s on 16 vCPUs (AMD EPYC).", "pydefect, finite-size charge corrections, 23 runs: 2 to 4 s each on 4 vCPUs, summing to 54 s.", "Its runs, timed or not, include those on the perfect crystal, and any on an element, but not those behind its hull of competing phases."]}}